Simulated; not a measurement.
{"formula": "SrMg2CrN4", "space_group": "Pmn2_1", "property": "Bader charges", "method": {"name": "r²SCAN, with Bader's analysis of the density", "program": "our DFT code", "known_error": "In our tests on over 100 crystals, our DFT code's and VASP's mean charges of an element differed by 0.01 e in the median, and by about 0.3 e at most, in perchlorates, where our DFT code's match a calculation with all the electrons."}, "notes": ["Sites are numbered by element in the order of the structure's list, and are given only where an element's atoms differ by 0.05 e or more.", "A Bader charge is not an oxidation state: in a salt it's usually smaller, and in an alloy it also counts how the atoms share the space.", "Our own script averages the atoms' charges, and gives any maximum of the density on a bond between two like atoms of a non-metal or metalloid to those atoms.", "The remaining notes are on the crystal's structure and ground state.", "The gap in r²SCAN is typically 20 to 30% too narrow, by our tests."], "values": {"mean_charges_e": {"Sr": 1.5, "Mg": 1.7, "Cr": 1.84, "N": -1.68}, "charges_of_unlike_sites_e": {"N1": -1.74, "N2": -1.66, "N3": -1.66}, "mean_basin_volumes_Å3": {"Sr": 17.5, "Mg": 5.5, "Cr": 7.7, "N": 18.2}}, "structure": {"cell": {"a": 7.235, "b": 5.597, "c": 5.391}, "sites": [["Sr", "2a", 0, 0.1592, 0], ["Mg", "4b", 0.2433, 0.333, 0.4862], ["Cr", "2a", 0, 0.8011, 0.4772], ["N", "2a", 0, 0.1175, 0.512], ["N", "2a", 0, 0.739, 0.1604], ["N", "4b", 0.1924, 0.6755, 0.6116]], "relaxed_in": "r²SCAN", "starting_structure": "a calculated one from the Alexandria database"}, "ground_state": {"method": "r²SCAN", "program": "our DFT code", "energy_above_hull_meV_per_atom": 43, "magnetic_order": "none"}, "run_times": {"this_property": ["Our DFT code, r²SCAN single point with Bader charges (16 atoms, 200 k-points): 33 s on 4 vCPUs (AMD EPYC)."]}}